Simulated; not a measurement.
{"what": "the Si 2p XPS line, atom by atom", "series": ["the Si 2p line in this stack, by the atom's bonds and depth, with typical atoms of the commonest and the most unlike bondings", "the Si 2p line of Si in each bonding at an interface, from that of the amorphous SiO₂ there, by the stack"], "stack": "SiO₂ on the polar faces of Al₀.₂₅Ga₀.₇₅N", "model": "The clean cell has 266 atoms and is 11.5 × 11.5 Å in the plane. It repeats 12 Å of Al₀.₂₅Ga₀.₇₅N and 13 Å of amorphous SiO₂, with no vacuum. In the plane the Al₀.₂₅Ga₀.₇₅N has r²SCAN's lattice constant of GaN (a = 3.184 Å). About a quarter of each plane's cations are Al, at random, but its band edges are an ordered alloy's. The film is one small, fully bonded network of about 2.3 g/cm³, which stands in for the glass. Interface 1 has nine Ga–O and three Al–O bonds to the film. Interface 2 has seven N–Si and four N–Ga bonds to the film, with four Ga atoms in the film beside it. Both faces' bonding was chosen by counting electrons, to fill every bond and to offset the crystal's polarisation. The cell has one threefold Al atom and three threefold O atoms. The cell began with the bonds of a model of SiO₂ on the polar faces of GaN. That is one of 48 networks that were annealed by switching bonds under a model of springs, with six H atoms on chosen sorts of site. The learned potential PET-MAD relaxed the lowest, and r²SCAN chose among eight for a low energy, a clean gap, a small field in the channel and a usual density. The cell was aged until 47 anneals and pushes with PET-MAD proposed nothing that r²SCAN put 0.01 eV lower. r²SCAN then relaxed its atoms and its period. A real interface has many local structures, and this is only one.", "method": "XPS binding energies by ΔSCF in VASP 6.6.1, with plane waves to 420 eV and PAW potentials, in the screened hybrid HSE06, the meta-GGA r²SCAN and the GGA PBEsol, each self-consistent. A binding energy is the total energy with one core electron taken from one atom, less the ground state's, with the atoms held. The valence electrons relax about the hole. The hole is spherical and has no spin, and the other core electrons are frozen, so there are no multiplets, spin–orbit splittings, satellites or widths. The structures were relaxed beforehand in our DFT code's HSE06. The runs have the one k-point (¼, ¼, ¼). The electron leaves the cell, and the hole's periodic images are removed by this study's own solution of Komsa and Pasquarello's model, with the layers' calculated optical permittivities. That leaves a lone hole at its nearest interface, with the thick layer on each side going on for ever, and with any layer of under 8.5 Å between them as it is. No layer has free carriers. The PAW files are Al_GW, Ga_d, H, N, O and Si_GW. VASP's warning from BRMIX comes once, as a charged cell's run starts from neutral atoms' densities, and is harmless there. Where mixing didn't settle, a run went on by direct minimisation, and any error from FEXCP is that first try's.", "known_errors": "Against measurements, this study's HSE06 values (r²SCAN's at metals) were off on average by 0.32 eV (28.4%) in 55 shifts of atoms at interfaces or defects (with the right sign in 50 of the 51 of 0.3 eV or more), 0.33 eV (12.1%) in 16 shifts between layers (with the right sign in 16 of the 16 of 0.3 eV or more) and 0.42 eV (42% of a typical shift of 1 eV) in 38 lines counted from another element's or from a metal's Fermi level. Our marks are 25% with nine right signs in ten for each of the first two groups, and 0.5 eV for the third. By those, the first misses. Without GeO₂'s values, whose miss led us to change Ge's PAW file, the first group was 0.29 eV (26.6%) off, and the first misses. 49 more measured values have no calculated one. A measured peak's assignment to a bonding is itself often inferred, and some were measured on another shell, as Ga's and Ge's 3d. Of the shifts in the first two groups, Si's 36 were 0.20 eV (10.8%) off. As a test of the frozen core, HSE06's shifts between gas molecules were set against all-electron ΔSCF in PySCF: Si 2p was, on average over 5 shifts, 0.26 eV (12%) too large. In r²SCAN, a cell of twice the area moved six shifts in three clean stacks by up to 0.04 eV (4% of a shift of 1 eV), and a 4 × 4 mesh of k-points by up to 0.01. A shift between two layers includes this model's interface dipole. Its error can only be judged from the band offsets, which have the functional's own error too. In our DFT code's HSE06 its barrier for holes from Al₀.₂₅Ga₀.₇₅N into amorphous SiO₂, at its (0001) face, is 2.27 eV (70%) under one laboratory's measurement.", "conventions": "A shift is positive where the binding energy is higher, and counts from a layer's mean line in the clean stack: Si 2p from that of the amorphous SiO₂. A mean line is that of the layer's regular inner atoms, with their mean initial state and the mean screening of up to three of them. A shift's initial-state part is that of the core's Kohn–Sham level in the ground state, and its final-state part is the rest, which comes from how the hole is screened. Each binding energy is calculated as a difference from the same line in a gas, and put on an absolute scale by the measured Si 2p at 107.3 eV in SiH₄ (as given in Ozaki, arXiv:1607.05544, 2016). A shift uses no measured value. The valence edge of Al₀.₂₅Ga₀.₇₅N is its bulk's, at the layer's middle in the clean stack, in each functional's own bands, and a crystal's includes spin–orbit coupling. Its distance from this cell's last filled level is our DFT code's, with r²SCAN's for PBEsol. A measurement from the Fermi level is higher by that level's height over the edge. An IAO charge is an atom's charge in our DFT code's intrinsic atomic orbitals, in HSE06, without the hole. Atoms keep their numbers in the clean stack. A depth counts from the plane that divides two layers, which an interface's own atoms can lie on either side of. Interface 1 is the metal face, (0001), of Al₀.₂₅Ga₀.₇₅N under SiO₂. Interface 2 is the N face, (000-1), of Al₀.₂₅Ga₀.₇₅N under SiO₂.", "mean_lines": [{"line": "Si 2p", "layer": "amorphous SiO₂", "inner_atoms": 19, "of_which_a_hole_counts_in_the_mean": 3, "shift_eV": "the zero", "Si 2p binding energy from the valence edge of Al₀.₂₅Ga₀.₇₅N, eV": {"HSE06": 100.56, "r²SCAN": 101.11, "PBEsol": 101.19}, "standard_deviation_of_their_initial_state_shifts_in_PBEsol_eV": 0.18, "slope_of_the_layer's_initial_state_shifts_along_z_in_PBEsol_eV_per_nm": 0.0, "part of the line that is screening by the other layers, in the continuum model, eV": -0.12}], "atoms_with_a_hole": [{"atom": "Si190", "place": "6.0 Å into the amorphous SiO₂ from interface 2", "bonds_angstrom": {"O231": 1.596, "O264": 1.615, "O234": 1.625, "O236": 1.633}, "iao_charge": 1.85, "Si 2p shift, eV": {"HSE06": -0.04, "r²SCAN": -0.04, "PBEsol": -0.03}, "parts_of_PBEsol's_shift_eV": {"initial_state": -0.02, "final_state": -0.01}}, {"atom": "Si194", "place": "6.0 Å into the amorphous SiO₂ from interface 2", "bonds_angstrom": {"O231": 1.59, "O230": 1.604, "O217": 1.621, "O211": 1.639}, "iao_charge": 1.85, "Si 2p shift, eV": {"HSE06": -0.14, "r²SCAN": -0.14, "PBEsol": -0.11}, "parts_of_PBEsol's_shift_eV": {"initial_state": -0.16, "final_state": 0.05}}, {"atom": "Si199", "place": "5.7 Å into the amorphous SiO₂ from interface 2", "bonds_angstrom": {"O210": 1.614, "O258": 1.616, "O237": 1.634, "O218": 1.644}, "iao_charge": 1.85, "Si 2p shift, eV": {"HSE06": 0.27, "r²SCAN": 0.26, "PBEsol": 0.25}, "parts_of_PBEsol's_shift_eV": {"initial_state": 0.28, "final_state": -0.03}}, {"atom": "Si186", "place": "2.3 Å into the amorphous SiO₂ from interface 2", "bonds_angstrom": {"O158": 1.595, "O244": 1.598, "O171": 1.623, "O213": 1.674}, "iao_charge": 1.78, "Si 2p shift, eV": {"HSE06": -0.91, "r²SCAN": -0.91, "PBEsol": -0.85}, "parts_of_PBEsol's_shift_eV": {"initial_state": -0.51, "final_state": -0.34}}, {"atom": "Si206", "place": "1.1 Å into the amorphous SiO₂ from interface 2", "bonds_angstrom": {"O160": 1.554, "O246": 1.626, "O251": 1.646, "N11": 1.782}, "iao_charge": 1.72, "Si 2p shift, eV": {"HSE06": -0.74, "r²SCAN": -0.76, "PBEsol": -0.71}, "parts_of_PBEsol's_shift_eV": {"initial_state": -0.15, "final_state": -0.56}}], "agreement_of_the_functionals_on_those_shifts": {"margin": 0.1, "all methods": {"on_each_atom's_sign": {"agree": 4, "disagree": 0, "too_close_to_tell": 1}, "on_each_pair's_order": {"agree": 9, "disagree": 0, "too_close_to_tell": 1}}, "r²SCAN against HSE06": {"on_each_atom's_sign": {"agree": 4, "disagree": 0, "too_close_to_tell": 1}, "on_each_pair's_order": {"agree": 9, "disagree": 0, "too_close_to_tell": 1}, "mean_difference": -0.006, "mean_absolute_difference_as_percent_of_the_mean_size": 1.4, "mean_absolute_difference_in_changes_between_atoms_as_percent_of_their_mean_size": 1.6}, "PBEsol against HSE06": {"on_each_atom's_sign": {"agree": 4, "disagree": 0, "too_close_to_tell": 1}, "on_each_pair's_order": {"agree": 9, "disagree": 0, "too_close_to_tell": 1}, "mean_difference": 0.022, "mean_absolute_difference_as_percent_of_the_mean_size": 7.1, "mean_absolute_difference_in_changes_between_atoms_as_percent_of_their_mean_size": 5.9}}, "PBEsol's initial-state shifts of all the Si atoms, with no hole": [{"layer": "amorphous SiO₂", "bonded_to": "three O and one N", "atoms": 7, "mean_eV": -0.14, "range_eV": [-0.67, 0.68]}, {"layer": "amorphous SiO₂", "bonded_to": "four O", "atoms": 26, "mean_eV": -0.08, "range_eV": [-1.06, 0.45]}], "median minutes for one hole on 32 CPUs, with each functional starting from the last one's orbitals": {"PBEsol": 5.8, "r²SCAN": 7.2, "HSE06": 50.6}, "run_times": ["single points of the ground state in VASP, in PBEsol, then r²SCAN, then HSE06 (266 atoms): 3,289 s on 32 vCPUs (AMD EPYC).", "single points with a core hole in VASP, in PBEsol, then r²SCAN, then HSE06, 5 runs (266 atoms): 3,058 to 4,199 s each on 32 vCPUs (AMD EPYC)."]}